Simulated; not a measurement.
{"formula": "Li2HfF6", "space_group": "P-31m", "property": "point defect", "of": {"defect": "Co on Hf's site"}, "method": {"name": "r²SCAN supercell at one k-point, searched from several starting structures in PBEsol, corrected for its size, and set against HSE06's band edges", "program": "VASP 6.6.1, with our DFT code for the band edges and the permittivity, and pydefect 0.10.1 for the correction", "known_error": "Twenty-nine levels of Ti to Cu, nearly all in tetrahedral semiconductors, were 0.2 eV from measured ones on average, but both in gaps of over 3.5 eV were 0.8 too high; formation energies were 0.5 eV off for Schottky and Frenkel pairs, nearly all in halides, and a like calculation of neutral oxygen vacancies was 0.8 eV off."}, "notes": ["Charges from +3 to −3 were calculated, in a supercell of 72 atoms whose images lie 9.9 Å apart. There, at one mean-value k-point, away from Γ, VASP relaxed 31 defect structures with PBEsol, and then, with r²SCAN, the best at each charge that the defect held. A relaxation stops, often at its first step in the second functional, once it is predicted to gain under 4 meV more in the first or 8 meV in the second, and that gain is counted. One that runs out of steps may have up to 50 meV left. The size correction (after Kumagai and Oba) uses a static permittivity of 7.9 to 9.8 by axis.", "The band edges are HSE06's, by our DFT code, 9.9 eV apart. Aligned by the mean electrostatic potential, HSE06's valence-band top lies 1.06 eV below r²SCAN's, and its conduction-band bottom 0.59 eV above r²SCAN's, whose gap is 8.25 eV with the supercell's settings. These values leave out spin–orbit coupling, which narrows the ground state's gap by 0.08 eV. Unless it is said below, a deep level stays put while those edges move, so its depth changes by that edge's shift.", "Only the nearest neighbours are listed, so longer bonds may be left out.", "The remaining notes are on the crystal's structure and ground state.", "The gap of a halide in r²SCAN is typically 25 to 35% too narrow, by our tests."], "caution": "Some of these results are doubtful; see the notes after them.", "structure": {"cell": {"a": 4.942, "c": 4.62}, "sites": [["Li", "2c", "1/3", "2/3", 0], ["Hf", "1b", 0, 0, 0.5], ["F", "6k", 0.3293, 0, 0.2442]], "relaxed_in": "r²SCAN", "starting_structure": "a measured one from the Crystallography Open Database"}, "values": {"stable_charges": null, "transition_levels": null}, "ground_state": {"method": "r²SCAN", "program": "our DFT code", "energy_above_hull_meV_per_atom": 0, "magnetic_order": "none"}, "notes_on_the_results": {"notes": ["The defect's levels aren't settled, since at a charge of +3 and −3 a run didn't finish or didn't settle.", "The study goes on without counting those runs of the defect, so none of the numbers below is settled. That leaves no calculated state at a charge of −3, though one there may be stable. It may lie far lower, so any formation energy below may be far too high, and any charge beyond those that were calculated is a guess. As the Fermi level rises through the gap, the defect's charge goes from +2 to +1, then 0, then −1, then −2. (+2/+1) lies 0.63 eV above the valence-band top and 9.28 eV below the conduction-band bottom. (+1/0) lies 1.89 eV above the valence-band top and 8.01 eV below the conduction-band bottom. (0/−1) lies 3.56 eV above the valence-band top and 6.34 eV below the conduction-band bottom. (−1/−2) lies 6.13 eV above the valence-band top and 3.78 eV below the conduction-band bottom.", "At a charge of −1, with four unpaired electrons and 83% of the atoms' spin on one Co, it has 6 F at 1.91 to 1.97 Å, where Hf had 6 F at 2.01 Å. At a charge of −2, with three unpaired electrons and 93% of the atoms' spin on one Co, it has 6 F at 2.07 Å, where Hf had 6 F at 2.01 Å. At a charge of 0, with one unpaired electron and 91% of the atoms' spin on one Co, it has 6 F at 1.81 Å, where Hf had 6 F at 2.01 Å. At a charge of +1, with two unpaired electrons and 73% of the atoms' spin on one Co, it has 6 F at 1.77 Å, where Hf had 6 F at 2.01 Å. At a charge of +2, with three unpaired electrons and 52% of the atoms' spin on one Co, it has 6 F at 1.75 Å, where Hf had 6 F at 2.01 Å.", "Formation energy, not settled: −0.37 eV with the Fermi level in mid-gap (−1.49 eV at the valence-band top and −9.09 eV at the conduction-band bottom), under the conditions of growth that favour the defect most, with chemical potentials, counted from the elements at 0 K, of −5.53 eV for Co and −16.29 eV for Hf, in equilibrium with F₂ gas at 1000 K and 1 bar, solid Li₄HfF₈ (structure by analogy) and solid LiCoF₄ from OQMD. Where the energy is below zero, the defect would form until it had moved the Fermi level.", "At a charge of −2 the defect can capture a hole from the valence-band top, which frees 6.13 eV. Its luminescence isn't settled, since its levels aren't, so these numbers are only for information. The atoms then move, by 1.6 amu^½ Å in mass-weighted distance, and give 1.74 eV to phonons, so the emission peaks at 4.38 eV. Of that relaxation, 0.79 eV is the correction for the cell's size, mostly for the ions' polarisation beyond it. The motion and its forces are only those within the cell. By the forces that set off that motion, the phonons' mean energy is 61 meV, and so the Huang–Rhys factor is 28. That makes the band 0.77 eV wide at half its height in the cold, and 0.85 eV at 300 K. The two states' parabolas cross 2.7 eV up, which is the classical barrier to capture without light. Any error in HSE06's gap passes into these energies.", "At a charge of +3, −2 and −3 at least one starting structure didn't settle, or rearranged the whole cell, and is left out. Where Co has a partly filled d or f shell, its levels are less sure, since r²SCAN misplaces such a shell. At a charge of +3 a state with four unpaired electrons lay lowest in PBEsol, but had some of its charge in a band. So the one that was kept, with no unpaired electrons, may be an excited state, and that charge more stable than it seems.", "The remaining notes are on the crystal's structure and ground state.", "Learned potentials relaxed some other structures of this formula and put them higher, and DFT didn't calculate them, so one may still be lower."]}, "run_times": {"this_property": ["Our DFT code, r²SCAN single point (9 atoms, 5×5×5 k-mesh): 7 s on 4 vCPUs (Intel Xeon).", "Our DFT code, HSE06 single point with band energies (9 atoms, 4×4×4 k-mesh, bands at 2 k-points): 8 s on 16 vCPUs (AMD EPYC).", "Our DFT code, r²SCAN single point with band energies (9 atoms, 252 k-points, bands at 4 k-points): 10 s on 4 vCPUs (Intel Xeon).", "Our DFT code, r²SCAN DFPT Γ-point phonons, permittivity and Born charges with their ground state (9 atoms, 5×5×5 k-mesh, further k-points of its own for the field's response): 13 s on 16 vCPUs (Intel Xeon).", "pydefect, finite-size charge corrections, 32 runs: 2 to 4 s each on 4 vCPUs, summing to 72 s.", "Its runs, timed or not, include those on the perfect crystal, and any on an element, but not those behind its hull of competing phases."]}}